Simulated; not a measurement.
{"material": "amorphous HfAl₂O₅", "defect": "P in place of Al", "method": "These results are calculated by density functional theory, in the hybrid HSE06 unless a key names another functional. The film is modelled by 6 periodic cells, with no surface, which were chosen from 8 for a low energy and a wide gap. First the learned potential PET-MAD-S 1.6 quenched them from the melt at about 70 K/ps, with springs to keep hot anions from pairing. r²SCAN then aged each by keeping whichever of over 100 local disturbances lowered it, and r²SCAN+rVV10 relaxed it to zero stress. Plain r²SCAN then relaxed its atoms once more. Each site is a random Al atom of a cell. The film only relaxes about the defect, and isn't melted or annealed with it, so an impurity that was there during growth may be bonded otherwise. Our plane-wave PAW DFT code relaxed each charge at fixed volume and spin, first in r²SCAN (500 eV) from distorted starts and from the neighbouring charges' structures, and then in HSE06 (450 eV) from the best of those, at the k-point (¼, ¼, ¼), with Γ too for the band edges. Spin–orbit coupling and zero-point motion are left out. Charged cells have Kumagai and Oba's correction, and vertical levels that of Gake et al., both in our own code, with the film's dielectric constants from perturbation theory in r²SCAN, at Γ in one to three of its cells.", "known_error": "In our tests, mostly on vacancies, H and main-group guests in oxides and nitrides, a site's thermodynamic level in HSE06 moved by 0.05 eV in VASP at the same structures (root mean square), by 0.2 in a cell four times as large, and by 0.2 with 60% more starts, which moved a mean of six sites by 0.1. Most hardly moved, and a few by 1 eV or more. Those starts moved HSE06's vertical levels by 0.4 eV, and formation energies in both HSE06 and r²SCAN by 0.2, apart from two sites in Si₃N₄. Where we compared them, HSE06's gaps of such cells lay from about 1.5 eV under measured ones (SiO₂ and AlN) to about 1 over (Nb₂O₅), so whether a level near an edge is in a real film's gap isn't settled.", "check_against_measurements": "In HSE06, eleven vertical levels in amorphous oxides were 0.9 eV from measured absorption, photoemission and detrapping energies (root mean square), which misses our bar of 0.6, though an absorption also has the attraction that these leave out. The error in a change was 1.2 eV, against 2.1 for predicting none. HSE06's thermodynamic levels in two silicate glasses failed against redox potentials in melts: under 80% of pairs were in order, and changes were worse than predicting none. A melt compensates each charge and these cells don't, and the errors follow the defect's charge, by about 1 eV for each unit.", "definitions": "A level is the Fermi level at which two relaxed charges are equal in energy, whatever barrier lies between them. A vertical level keeps the atoms of its first charge, and has no attraction between electron and hole. Each method's edges are its own highest filled and lowest empty levels of the same cell with nothing added. They can be tail states, and they and the film's own traps can lie on the miscoordinated atoms that a fast quench leaves. U is the level at which a charge gains an electron less that at which it loses one. It is given only at sites where every carrier is on or beside the defect, and the spin on the P changes in both steps with no bond between anions made or broken, so its mean needn't be the difference of the mean levels. A carrier counts as spread if under about half of it lies in a sphere of 15 atoms' volume. So small a cell can't hold a shallow, hydrogen-like state. A state with no unpaired electron is spin-restricted. Each method has its own state of each charge, which is the lowest that it found, except that one with a spread carrier has to be 0.7 eV lower to count, and one with a carrier trapped elsewhere 0.5 eV. Charges that weren't tried can be lower, as the film itself can trap further carriers. A bond is any contact within 0.45 Å of the covalent radii's sum that no third atom bridges at over 80°. Formation energies have the Fermi level at the method's own valence edge, and exchange atoms with black P and fcc Al. They leave out what the glass itself gained, where undoing the defect shows a gain. If the P held all the change, its formal valence would be the charge plus 3. An atom's spin or share is that in its Voronoi cell.", "charges_tried": ["+2", "+1", "0", "−1"], "site": "4 of 6", "place_angstrom": [0.56, 5.75, 6.93], "bonds_of_the_Al_that_was_there_in_r2scan": "O at 1.76, O at 1.79, O at 1.80, O at 1.80 Å", "the_host_cells_atoms_by_number_of_bonds_in_r2scan": {"Al": {"4": 11, "5": 14, "6": 3}, "Hf": {"5": 1, "6": 5, "7": 7, "8": 1}, "O": {"3": 56, "4": 14}}, "structure_before_relaxing_made_from_the_r2scan_host": {"lattice_angstrom": [[10.934, -0.14, -0.253], [-0.141, 10.723, 0.307], [-0.256, 0.307, 10.741]], "positions_angstrom": {"Al1": [0.9, 2.64, 5.91], "Al2": [6.84, 1.38, 4.79], "Al3": [3.0, 7.56, 7.32], "Al4": [10.13, 5.94, 3.9], "Al5": [8.46, 6.09, 8.1], "Al6": [3.9, 10.09, 0.85], "Al7": [1.89, 6.0, 2.63], "Al8": [7.35, 5.9, 5.12], "Al9": [3.39, 3.3, 1.44], "Al10": [8.33, 7.01, 1.86], "Al11": [2.04, 9.38, 3.43], "Al12": [5.08, 3.22, 9.23], "Al13": [4.95, 5.26, 10.71], "Al14": [5.94, 6.22, 2.27], "Al15": [8.97, 0.22, 1.01], "Al16": [9.82, 8.04, 5.86], "Al17": [10.55, 1.04, 7.69], "Al18": [1.89, 9.73, 9.58], "Al19": [10.2, 8.96, 8.16], "Al20": [4.28, 7.53, 0.59], "Al21": [4.8, 0.83, 2.6], "Al22": [3.01, 4.69, 5.43], "Al23": [5.06, 3.91, 3.64], "Al24": [5.84, 6.25, 7.98], "Al25": [6.7, 0.94, -0.03], "Al26": [4.24, 2.04, 6.36], "Al27": [8.37, 3.32, 3.87], "Hf28": [4.0, 7.22, 4.4], "Hf29": [5.2, 9.39, 6.72], "Hf30": [0.33, 3.38, 2.32], "Hf31": [2.12, 2.41, 9.11], "Hf32": [7.44, 0.82, 7.65], "Hf33": [1.56, 6.05, 10.22], "Hf34": [10.25, 0.5, 3.95], "Hf35": [8.27, 3.82, 0.59], "Hf36": [10.69, 8.16, 0.79], "Hf37": [6.69, 8.68, 10.14], "Hf38": [0.94, 0.61, 0.81], "Hf39": [10.09, 3.58, 8.93], "Hf40": [7.44, 9.19, 4.22], "Hf41": [1.86, 10.45, 6.56], "O42": [3.47, 10.21, 2.67], "O43": [1.66, 6.58, 8.1], "O44": [9.22, 10.41, 8.23], "O45": [0.13, 1.85, 9.86], "O46": [1.21, 11.11, 8.51], "O47": [4.93, 4.64, 1.82], "O48": [6.63, 3.05, 3.89], "O49": [6.11, 0.31, 3.58], "O50": [8.25, 7.4, 5.01], "O51": [1.39, 4.44, 6.02], "O52": [7.1, 5.65, 6.84], "O53": [1.16, 10.37, 4.58], "O54": [1.91, 2.19, 1.54], "O55": [6.97, 10.4, 6.09], "O56": [7.01, 7.81, 2.64], "O57": [2.44, 1.8, 5.98], "O58": [3.19, 5.27, 3.77], "O59": [5.22, 0.73, 0.87], "O60": [6.11, 3.84, 10.69], "O61": [9.22, 3.45, 2.39], "O62": [10.06, 10.07, 0.39], "O63": [6.19, 1.78, 9.06], "O64": [8.75, 7.68, 0.3], "O65": [9.27, 7.61, 7.56], "O66": [0.29, 8.8, 9.83], "O67": [1.02, 6.71, 1.07], "O68": [3.43, 6.35, 10.47], "O69": [-0.01, 1.0, 6.14], "O70": [8.74, 4.92, 4.53], "O71": [2.76, 9.15, 8.17], "O72": [6.19, 1.91, 6.39], "O73": [0.29, 9.06, 6.97], "O74": [4.41, 7.23, 2.35], "O75": [7.53, 10.19, 0.2], "O76": [0.53, 2.8, 7.7], "O77": [6.3, 9.81, 8.47], "O78": [2.5, 0.6, 10.35], "O79": [4.18, 0.24, 6.24], "O80": [8.42, 4.79, 9.39], "O81": [3.49, 6.19, 6.14], "O82": [5.21, 9.02, 0.2], "O83": [3.61, 3.36, 10.44], "O84": [7.11, 7.07, 8.9], "O85": [5.04, 4.98, 8.83], "O86": [10.49, 1.15, 1.88], "O87": [10.36, 3.62, 0.23], "O88": [-0.1, 6.77, 5.61], "O89": [3.15, 8.67, 5.77], "O90": [0.32, 2.59, 4.22], "O91": [8.98, 2.14, 7.96], "O92": [8.61, 1.71, 4.59], "O93": [10.08, 5.15, 7.61], "O94": [7.62, 5.42, 1.79], "O95": [0.99, 9.52, 2.05], "O96": [8.11, 1.76, 0.65], "O97": [5.64, 8.34, 5.02], "O98": [4.2, 2.47, 2.83], "O99": [4.32, 3.54, 5.32], "O100": [2.15, 4.62, 1.44], "O101": [9.31, 9.54, 5.07], "O102": [4.77, 7.62, 7.74], "O103": [9.88, 7.18, 2.62], "O104": [5.92, 6.62, 0.36], "O105": [5.86, 5.68, 4.08], "O106": [2.15, 7.62, 3.52], "O107": [1.23, 4.25, 9.55], "O108": [3.85, 2.57, 8.04], "O109": [8.52, 10.3, 2.91], "O110": [0.46, 5.19, 3.32], "O111": [2.63, 8.92, 11.02], "P112": [0.56, 5.75, 6.93]}}, "gap_in_hse06_ev": 5.54, "gap_in_r2scan_ev": 4.41, "levels": [{"charges": "+2/+1", "above_valence_edge_in_hse06_ev": 4.17, "below_conduction_edge_in_hse06_ev": 1.36, "above_valence_edge_in_r2scan_ev": 3.3, "notes_on_hse06": ["Here a carrier lies mainly on the film's atoms beyond the defect's first neighbours at charge +1, in a trap that the film has anyway or that the defect made."]}, {"charges": "+1/0", "above_valence_edge_in_hse06_ev": 2.82, "below_conduction_edge_in_hse06_ev": 2.72, "above_valence_edge_in_r2scan_ev": 1.85, "notes_on_hse06": ["Here a carrier lies mainly on the film's atoms beyond the defect's first neighbours at charge +1, in a trap that the film has anyway or that the defect made."]}, {"charges": "0/−1", "above_valence_edge_in_hse06_ev": 5.28, "below_conduction_edge_in_hse06_ev": 0.26, "above_valence_edge_in_r2scan_ev": 4.31}, {"charges": "+2/0", "above_valence_edge_in_hse06_ev": 3.49, "below_conduction_edge_in_hse06_ev": 2.04, "above_valence_edge_in_r2scan_ev": 2.58}], "vertical_levels": [{"from_charge": "0", "to_charge": "+1", "above_valence_edge_in_hse06_ev": -0.17, "below_conduction_edge_in_hse06_ev": 5.7, "notes_on_hse06": ["Here it lies within the valence band."]}, {"from_charge": "−1", "to_charge": "0", "above_valence_edge_in_hse06_ev": 2.69, "below_conduction_edge_in_hse06_ev": 2.84}], "states_in_hse06": [{"charge": "+2", "unpaired_electrons": 0, "lowest_of_the_charges_tried_at_fermi_levels": "below 3.49 eV", "formation_energy_in_r2scan_ev": -0.26, "correction_included_in_hse06_ev": 0.56, "bonds_of_the_added_P": "O at 1.52, O at 1.53, O at 1.53, O at 1.59 Å", "unpaired_electrons_tried_in_either_method": [0], "starts": {"HSE06": 1, "r²SCAN": 8}, "largest_force_ev_per_angstrom": 0.034, "relaxed_positions_of_atoms_that_moved_over_0.15_angstrom": {"Al5": [8.25, 6.17, 8.15], "Al22": [3.08, 4.44, 5.49], "Al24": [5.7, 6.28, 7.91], "Hf33": [1.51, 5.89, 10.55], "Hf41": [1.76, 10.22, 6.59], "O43": [1.42, 6.57, 7.69], "O48": [6.73, 2.95, 3.83], "O51": [1.19, 4.68, 6.01], "O57": [2.6, 2.68, 5.76], "O67": [0.99, 6.73, 1.23], "O69": [0.21, 0.95, 6.12], "O71": [2.6, 8.97, 8.18], "O79": [3.93, 0.34, 6.2], "O80": [8.57, 4.85, 9.29], "O81": [3.56, 6.05, 6.2], "O84": [6.95, 7.07, 8.91], "O93": [10.25, 5.08, 7.36], "O99": [4.7, 3.67, 5.37], "P112": [0.47, 5.78, 6.79]}}, {"charge": "+1", "unpaired_electrons": 1, "carriers": "some trapped elsewhere in the film", "formation_energy_in_r2scan_ev": 3.04, "correction_included_in_hse06_ev": 0.19, "bonds_of_the_added_P": "O at 1.52, O at 1.53, O at 1.53, O at 1.59 Å", "atoms_with_most_spin": [{"atom": "Hf33", "spin": 0.43, "from_the_added_atom_angstrom": 3.9, "bonds": "O at 1.96, O at 1.98, O at 2.02, O at 2.07, O at 2.77 Å"}, {"atom": "Hf36", "spin": 0.1, "from_the_added_atom_angstrom": 5.8, "bonds": "O at 2.04, O at 2.04, O at 2.08, O at 2.09, O at 2.09, O at 2.27 Å"}], "other_minima": [{"uncorrected_energy_over_this_in_hse06_ev": 0.77, "unpaired_electrons": 1, "carriers": "on or beside the defect"}], "unpaired_electrons_tried_in_either_method": [1], "starts": {"HSE06": 3, "r²SCAN": 22}, "largest_force_ev_per_angstrom": 0.031, "relaxed_positions_of_atoms_that_moved_over_0.15_angstrom": {"Al5": [8.3, 6.18, 8.17], "Al7": [1.89, 6.0, 2.84], "Al22": [3.09, 4.46, 5.52], "Hf33": [1.38, 5.85, 10.61], "Hf41": [1.78, 10.24, 6.57], "O43": [1.42, 6.6, 7.65], "O51": [1.2, 4.7, 6.0], "O57": [2.61, 2.69, 5.79], "O66": [0.29, 8.97, 9.85], "O67": [1.15, 6.8, 1.38], "O68": [3.27, 6.38, 10.45], "O69": [0.21, 0.96, 6.11], "O71": [2.62, 9.02, 8.17], "O79": [3.96, 0.36, 6.19], "O80": [8.52, 4.8, 9.27], "O81": [3.59, 6.06, 6.23], "O93": [10.23, 5.1, 7.32], "O99": [4.71, 3.68, 5.39], "O100": [2.11, 4.55, 1.62], "O106": [2.17, 7.6, 3.7], "P112": [0.47, 5.8, 6.78]}}, {"charge": "0", "unpaired_electrons": 0, "carriers": "on or beside the defect", "lowest_of_the_charges_tried_at_fermi_levels": "above 3.49 eV and below 5.28 eV", "formation_energy_in_r2scan_ev": 4.89, "bonds_of_the_added_P": "O at 1.56, O at 1.64, O at 1.69 Å", "unpaired_electrons_tried_in_either_method": [0, 2], "starts": {"HSE06": 1, "r²SCAN": 37}, "largest_force_ev_per_angstrom": 0.039, "relaxed_positions_of_atoms_that_moved_over_0.15_angstrom": {"Al1": [0.96, 2.5, 5.94], "Al2": [6.65, 1.26, 4.87], "Al4": [9.96, 5.75, 3.8], "Al5": [8.32, 6.24, 8.13], "Al12": [5.21, 3.32, 9.14], "Al17": [10.6, 0.93, 7.82], "Al18": [2.35, 9.69, 9.3], "Al19": [10.36, 8.91, 8.16], "Al24": [5.76, 6.38, 7.96], "Al27": [8.27, 3.2, 3.84], "Hf29": [5.1, 9.64, 6.69], "Hf31": [2.24, 2.68, 9.36], "Hf33": [1.46, 6.56, 10.07], "Hf38": [1.03, 0.48, 0.67], "Hf39": [10.23, 3.61, 8.86], "Hf41": [1.68, 10.36, 6.49], "O43": [2.18, 7.88, 8.66], "O46": [0.83, 10.39, 8.65], "O49": [6.34, 0.22, 3.38], "O54": [2.02, 2.17, 1.1], "O57": [2.49, 1.63, 6.04], "O60": [6.22, 4.01, 10.57], "O62": [10.13, 10.01, 0.27], "O66": [-0.1, 8.06, 9.87], "O67": [1.12, 6.69, 1.21], "O68": [3.31, 6.35, 10.66], "O70": [8.6, 4.8, 4.53], "O71": [3.33, 10.16, 7.88], "O72": [6.32, 1.99, 6.55], "O73": [0.29, 8.86, 6.79], "O76": [0.81, 2.68, 7.75], "O78": [2.65, 0.66, 10.13], "O79": [4.72, 0.62, 5.31], "O80": [8.68, 4.94, 9.29], "O83": [3.75, 3.59, 10.48], "O86": [10.63, 1.09, 1.79], "O88": [-0.21, 6.54, 5.55], "O90": [0.42, 2.46, 4.22], "O91": [9.14, 2.12, 8.0], "O93": [10.24, 4.87, 7.16], "O100": [2.12, 4.42, 1.8], "O102": [4.77, 7.79, 7.71], "O107": [1.23, 4.61, 9.49], "O109": [8.7, 10.19, 2.82], "P112": [0.53, 5.71, 6.76]}}, {"charge": "−1", "unpaired_electrons": 1, "carriers": "on or beside the defect", "lowest_of_the_charges_tried_at_fermi_levels": "above 5.28 eV", "formation_energy_in_r2scan_ev": 9.21, "correction_included_in_hse06_ev": 0.06, "bonds_of_the_added_P": "O at 1.62, O at 1.66, Hf at 3.21 Å", "atoms_with_most_spin": [{"atom": "P112", "spin": 0.62}, {"atom": "O51", "spin": 0.1, "from_the_added_atom_angstrom": 2.5, "bonds": "Al at 1.66, Al at 1.72 Å"}], "other_minima": [{"uncorrected_energy_over_this_in_hse06_ev": 0.19, "unpaired_electrons": 1}], "unpaired_electrons_tried_in_either_method": [1], "starts": {"HSE06": 2, "r²SCAN": 39}, "largest_force_ev_per_angstrom": 0.026, "relaxed_positions_of_atoms_that_moved_over_0.15_angstrom": {"Al1": [1.05, 2.5, 5.86], "Al2": [6.7, 1.28, 4.84], "Al3": [3.16, 7.61, 7.19], "Al4": [10.07, 5.78, 3.88], "Al12": [5.19, 3.3, 9.15], "Al15": [9.07, 0.19, 0.9], "Al16": [9.63, 8.07, 5.85], "Al18": [2.42, 9.76, 9.29], "Al21": [4.8, 0.77, 2.92], "Hf29": [5.13, 9.67, 6.64], "Hf31": [2.23, 2.7, 9.27], "Hf33": [1.45, 6.6, 9.99], "Hf38": [1.04, 0.48, 0.64], "Hf41": [1.66, 10.34, 6.49], "O43": [2.26, 7.95, 8.63], "O45": [0.25, 1.88, 9.78], "O46": [0.87, 10.43, 8.64], "O49": [6.45, 0.24, 3.32], "O51": [1.46, 4.17, 5.76], "O54": [2.02, 2.11, 1.22], "O57": [2.55, 1.53, 6.03], "O59": [5.22, 0.8, 1.0], "O60": [6.18, 3.98, 10.58], "O62": [10.15, 9.99, 0.23], "O66": [-0.08, 8.11, 9.87], "O67": [1.14, 6.68, 1.17], "O68": [3.3, 6.37, 10.61], "O71": [3.41, 10.2, 7.85], "O72": [6.24, 1.92, 6.56], "O73": [0.23, 8.91, 6.82], "O76": [0.78, 2.69, 7.72], "O78": [2.69, 0.7, 10.13], "O79": [4.76, 0.68, 5.04], "O80": [8.6, 4.91, 9.39], "O83": [3.71, 3.59, 10.46], "O86": [10.6, 1.07, 1.72], "O88": [-0.29, 6.68, 5.66], "O90": [0.44, 2.36, 4.12], "O93": [9.95, 5.09, 7.35], "O97": [5.55, 8.5, 4.98], "O100": [2.13, 4.4, 1.77], "O102": [4.86, 7.78, 7.61], "O107": [1.2, 4.63, 9.45], "O109": [8.75, 10.14, 2.77], "P112": [0.33, 6.01, 7.05]}}]}